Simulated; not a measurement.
{"formula": "Rb2CrBrCl3", "space_group": "Aea2", "property": "effective masses", "method": {"name": "r²SCAN+U+rVV10 without spin–orbit coupling or phonons, as the bare bands' conductivity masses, averaged over each edge's carriers at 300 K", "program": "The DFT code and BoltzTraP2 26.3.1", "known_error": "We have no test on magnets, whose masses depend strongly on the functional and the U."}, "notes": ["A carrier's mass is the harmonic mean over directions.", "The distance to the next band is the least at one k-point, among the states within 0.1 eV of the edge.", "A density-of-states mass is that of one band with both spins which would hold as many carriers.", "The moments are held in their order, which a real crystal may have lost at 300 K. Another order, even of nearly the same energy, can halve or double a heavy mass.", "These masses can depend strongly on the U, and with the same U two codes differed by a quarter in one of our tests. Real carriers in such a crystal may hop as small polarons, which are left out.", "Coordinates of k are in the reciprocal axes of the conventional cell.", "The remaining notes are on the crystal's structure and ground state.", "In our tests on five chlorides and bromides, the gap in r²SCAN with a U was up to 1.5 eV too narrow.", "r²SCAN+U+rVV10 can choose the wrong magnetic order, or give one to a crystal that really has none."], "caution": "Some of these results are doubtful; see the notes after them.", "structure": {"cell": {"a": 7.157, "b": 7.157, "c": 16.132}, "sites": [["Rb", "4a", 0, 0, 0], ["Rb", "4a", 0, 0, 0.2749], ["Cr", "4a", 0, 0, 0.6317], ["Br", "4a", 0, 0, 0.7937], ["Cl", "4a", 0, 0, 0.4808], ["Cl", "8b", 0.2358, 0.2358, 0.6339]], "relaxed_in": "r²SCAN+U+rVV10 (U = 1 eV on Cr)", "starting_structure": "a calculated one from the Materials Project"}, "values": {"electron_mass_mₑ": 2.1, "electron_masses_by_direction_mₑ": {"along a": 1.4, "along b": 1.9, "along c": 5.7}, "electron_density_of_states_mass_mₑ": 4.7, "effective_density_of_conduction_states_at_300_K_per_cm3": 2.6e+20, "conduction_bottom_at": "near k = (0, 0.53, 0.08)", "distance_to_the_next_conduction_band_of_its_spin_eV": 0.0, "distance_to_the_conduction_bottom_of_the_other_spin_eV": 1.88, "hole_mass_mₑ": 1.5, "hole_masses_by_direction_mₑ": {"along a": 1.0, "along b": 1.0, "along c": 15}, "hole_density_of_states_mass_mₑ": 4.8, "effective_density_of_valence_states_at_300_K_per_cm3": 2.6e+20, "valence_top_at": "near k = (0, 0.33, 1)", "distance_to_the_next_valence_band_of_its_spin_eV": 0.13, "distance_to_the_valence_top_of_the_other_spin_eV": 2.34}, "ground_state": {"method": "r²SCAN+U+rVV10", "program": "dft", "energy_above_hull_meV_per_atom": 2, "magnetic_order": "ferromagnetic", "kind_of_order_is_decided_in_this_method": false}, "notes_on_the_results": {"notes": ["HSE06 puts the valence top near k = (0.27, 0, 1), so the holes' masses may differ from these.", "The gap of these bands, 1.28 eV, is well under HSE06's, 2.88, but HSE06 can overstate the gaps of such compounds, so either may be the nearer.", "The remaining notes are on the crystal's structure and ground state.", "The magnetic order is undecided, since the lowest states are too close to rank with confidence.", "The gap depends on the order: in r²SCAN+U+rVV10 and on the same k-points, another state, with opposed spins and no net moment, has a gap that is 0.05 eV wider."]}, "run_times": {"this_property": ["r²SCAN+U+rVV10 single point with band energies, 7 runs (14 atoms, 120 k-points, spin-polarised): from 10 s (bands at 2 k-points) to 1.7 min (bands at 258 k-points) on 16 vCPUs, summing to 6.0 min.", "BoltzTraP2, band interpolation and Boltzmann transport (14 atoms, 4 bands, 717 irreducible k-points): 19 s on 4 vCPUs (AMD EPYC).", "Together these used 97 vCPU-minutes."]}}